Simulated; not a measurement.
{"formula": "C15H18O4S", "space_group": "P-1", "property": "spin–orbit splittings at the band edges", "method": {"name": "r²SCAN with spin–orbit coupling", "program": "dft", "known_error": "In our tests on 11 semiconductors with no atom heavier than tellurium, r²SCAN's split-off energies were typically 5% under the measured ones (in Carrier and Wei, arXiv:cond-mat/0403409), while its gaps are usually too narrow, and its spin splittings have had only one test against measurement (Sakano et al., arXiv:1205.3005)."}, "notes": ["The bands, and so the gap, were made self-consistent with spin–orbit coupling, with no atom moved.", "The crystal has an inversion, which with time reversal keeps every level twofold, so no band's spins are split.", "Coordinates of k are in the reciprocal axes of the conventional cell.", "The remaining notes are on the crystal's structure and ground state.", "In a crystal of molecules, the gap in r²SCAN+rVV10 was typically 35 to 45% narrower than by G₀W₀ in our tests."], "values": {"r²SCAN_gap_without_the_coupling_eV": 4.17, "r²SCAN_gap_with_the_coupling_eV": 4.17, "valence_top_at": "near k = (0.17, 0.33, 0.17)", "conduction_bottom_at": "near k = (0.39, 0.01, 0.37)", "valence_spin_splitting_meV": 0, "valence_spin_splitting_coefficient_α_eV_Å": 0, "conduction_spin_splitting_meV": 0, "conduction_spin_splitting_coefficient_α_eV_Å": 0}, "structure": {"cell": {"a": 8.294, "b": 8.342, "c": 11.381, "alpha": 108.4, "beta": 91.21, "gamma": 116.24}, "sites": [["C", "2i", 0.0321, 0.4831, 0.1442], ["C", "2i", 0.0366, 0.4876, 0.28], ["C", "2i", 0.0763, 0.9922, 0.75], ["C", "2i", 0.1685, 0.0238, 0.8653], ["C", "2i", 0.1773, 0.4357, 0.0864], ["C", "2i", 0.1549, 0.9795, 0.6427], ["C", "2i", 0.2339, 0.5177, 0.4663], ["C", "2i", 0.2297, 0.5484, 0.344], ["C", "2i", 0.2725, 0.3767, 0.4611], ["C", "2i", 0.3053, 0.2887, 0.3337], ["C", "2i", 0.3094, 0.4227, 0.2634], ["C", "2i", 0.3303, 0.9992, 0.6518], ["C", "2i", 0.3445, 0.0447, 0.8728], ["C", "2i", 0.4121, 0.5284, 0.8141], ["C", "2i", 0.4251, 0.0323, 0.7665], ["H", "2i", -0.0098, 0.5867, 0.3356], ["H", "2i", 0.0559, 0.6547, 0.72], ["H", "2i", 0.1036, 0.6237, 0.9127], ["H", "2i", 0.0583, 0.6225, 0.1423], ["H", "2i", 0.0824, 0.9562, 0.5538], ["H", "2i", 0.1058, 0.0325, 0.9476], ["H", "2i", 0.133, 0.3535, -0.0144], ["H", "2i", 0.2057, 0.6021, 0.5491], ["H", "2i", 0.2847, 0.3296, 0.5378], ["H", "2i", 0.3061, 0.5665, 0.1021], ["H", "2i", 0.2705, 0.4158, 0.7917], ["H", "2i", 0.319, 0.6979, 0.3551], ["H", "2i", 0.3929, 0.9914, 0.569], ["H", "2i", 0.4347, 0.2828, 0.3393], ["H", "2i", 0.4176, 0.0707, 0.9626], ["H", "2i", 0.4157, 0.654, 0.7995], ["H", "2i", 0.4366, 0.9485, 0.2259], ["H", "2i", 0.469, 0.5705, 0.913], ["O", "2i", 0.1698, 0.9552, 0.3545], ["O", "2i", 0.1804, 0.9592, 0.1375], ["O", "2i", 0.2127, 0.317, 0.1399], ["O", "2i", 0.4938, 0.5513, 0.2676], ["S", "2i", 0.147, 0.0343, 0.2623]], "relaxed_in": "r²SCAN+rVV10", "starting_structure": "a measured one from the Crystallography Open Database"}, "ground_state": {"method": "r²SCAN+rVV10", "program": "dft", "energy_above_hull_meV_per_atom": 213, "magnetic_order": "none"}, "notes_on_the_results": {"notes": ["Without the coupling, neither edge is a threefold level that lies clear of the other bands, so no split-off energy is given.", "The remaining notes are on the crystal's structure and ground state.", "Its volume ends 7% smaller than in the measured structure from which it began. The calculation leaves out thermal and zero-point expansion."]}, "run_times": {"this_property": ["r²SCAN single point, 2 runs (76 atoms): 9 s (18 k-points) and 24 s (80 k-points) on 16 vCPUs.", "r²SCAN single point with band energies, 2 runs (76 atoms, 18 k-points): 47 s (bands at 38 k-points) and 51 s (bands at 96 k-points) on 16 vCPUs (Intel Xeon).", "r²SCAN+SOC single point with band energies (76 atoms, 18 k-points, with a search for the band edges over many further k-points): 97 s on 16 vCPUs (Intel Xeon).", "Together these used 61 vCPU-minutes."]}}